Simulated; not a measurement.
{"material": "amorphous HfAl₂O₅", "defect": "Ce in place of Al", "method": "These results are calculated by density functional theory, in the hybrid HSE06 unless a key names another functional. The film is modelled by 6 periodic cells, with no surface, which were chosen from 8 for a low energy and a wide gap. First the learned potential PET-MAD-S 1.6 quenched them from the melt at about 70 K/ps, with springs to keep hot anions from pairing. r²SCAN then aged each by keeping whichever of over 100 local disturbances lowered it, and r²SCAN+rVV10 relaxed it to zero stress. Plain r²SCAN then relaxed its atoms once more. Each site is a random Al atom of a cell. The film only relaxes about the defect, and isn't melted or annealed with it, so an impurity that was there during growth may be bonded otherwise. Our plane-wave PAW DFT code relaxed each charge at fixed volume and spin, first in r²SCAN (500 eV) from distorted starts and from the neighbouring charges' structures, and then in HSE06 (450 eV) from the best of those, at the k-point (¼, ¼, ¼), with Γ too for the band edges. Spin–orbit coupling and zero-point motion are left out. Charged cells have Kumagai and Oba's correction, and vertical levels that of Gake et al., both in our own code, with the film's dielectric constants from perturbation theory in r²SCAN, at Γ in one to three of its cells.", "known_error": "In our tests, mostly on vacancies, H and main-group guests in oxides and nitrides, a site's thermodynamic level in HSE06 moved by 0.05 eV in VASP at the same structures (root mean square), by 0.2 in a cell four times as large, and by 0.2 with 60% more starts, which moved a mean of six sites by 0.1. Most hardly moved, and a few by 1 eV or more. Those starts moved HSE06's vertical levels by 0.4 eV, and formation energies in both HSE06 and r²SCAN by 0.2, apart from two sites in Si₃N₄. Where we compared them, HSE06's gaps of such cells lay from about 1.5 eV under measured ones (SiO₂ and AlN) to about 1 over (Nb₂O₅), so whether a level near an edge is in a real film's gap isn't settled.", "check_against_measurements": "In HSE06, eleven vertical levels in amorphous oxides were 0.9 eV from measured absorption, photoemission and detrapping energies (root mean square), which misses our bar of 0.6, though an absorption also has the attraction that these leave out. The error in a change was 1.2 eV, against 2.1 for predicting none. HSE06's thermodynamic levels in two silicate glasses failed against redox potentials in melts: under 80% of pairs were in order, and changes were worse than predicting none. A melt compensates each charge and these cells don't, and the errors follow the defect's charge, by about 1 eV for each unit.", "definitions": "A level is the Fermi level at which two relaxed charges are equal in energy, whatever barrier lies between them. A vertical level keeps the atoms of its first charge, and has no attraction between electron and hole. Each method's edges are its own highest filled and lowest empty levels of the same cell with nothing added. They can be tail states, and they and the film's own traps can lie on the miscoordinated atoms that a fast quench leaves. U is the level at which a charge gains an electron less that at which it loses one. It is given only at sites where every carrier is on or beside the defect, and the spin on the Ce changes in both steps with no bond between anions made or broken, so its mean needn't be the difference of the mean levels. A carrier counts as spread if under about half of it lies in a sphere of 15 atoms' volume. So small a cell can't hold a shallow, hydrogen-like state. A state with no unpaired electron is spin-restricted. Each method has its own state of each charge, which is the lowest that it found, except that one with a spread carrier has to be 0.7 eV lower to count, and one with a carrier trapped elsewhere 0.5 eV. Charges that weren't tried can be lower, as the film itself can trap further carriers. A bond is any contact within 0.45 Å of the covalent radii's sum that no third atom bridges at over 80°. Formation energies have the Fermi level at the method's own valence edge, and exchange atoms with fcc Ce and fcc Al. They leave out what the glass itself gained, where undoing the defect shows a gain. If the Ce held all the change, its formal valence would be the charge plus 3. An atom's spin or share is that in its Voronoi cell.", "charges_tried": ["+1", "0", "−1"], "site": "4 of 6", "place_angstrom": [8.46, 6.09, 8.1], "bonds_of_the_Al_that_was_there_in_r2scan": "O at 1.80, O at 1.83, O at 1.85, O at 1.91, O at 1.93 Å", "the_host_cells_atoms_by_number_of_bonds_in_r2scan": {"Al": {"4": 11, "5": 14, "6": 3}, "Hf": {"5": 1, "6": 5, "7": 7, "8": 1}, "O": {"3": 56, "4": 14}}, "structure_before_relaxing_made_from_the_r2scan_host": {"lattice_angstrom": [[10.934, -0.14, -0.253], [-0.141, 10.723, 0.307], [-0.256, 0.307, 10.741]], "positions_angstrom": {"Al1": [0.9, 2.64, 5.91], "Al2": [6.84, 1.38, 4.79], "Al3": [3.0, 7.56, 7.32], "Al4": [10.13, 5.94, 3.9], "Al5": [3.9, 10.09, 0.85], "Al6": [1.89, 6.0, 2.63], "Al7": [7.35, 5.9, 5.12], "Al8": [3.39, 3.3, 1.44], "Al9": [8.33, 7.01, 1.86], "Al10": [2.04, 9.38, 3.43], "Al11": [5.08, 3.22, 9.23], "Al12": [4.95, 5.26, 10.71], "Al13": [5.94, 6.22, 2.27], "Al14": [8.97, 0.22, 1.01], "Al15": [9.82, 8.04, 5.86], "Al16": [10.55, 1.04, 7.69], "Al17": [1.89, 9.73, 9.58], "Al18": [10.2, 8.96, 8.16], "Al19": [4.28, 7.53, 0.59], "Al20": [4.8, 0.83, 2.6], "Al21": [3.01, 4.69, 5.43], "Al22": [5.06, 3.91, 3.64], "Al23": [5.84, 6.25, 7.98], "Al24": [6.7, 0.94, -0.03], "Al25": [0.56, 5.75, 6.93], "Al26": [4.24, 2.04, 6.36], "Al27": [8.37, 3.32, 3.87], "Hf28": [4.0, 7.22, 4.4], "Hf29": [5.2, 9.39, 6.72], "Hf30": [0.33, 3.38, 2.32], "Hf31": [2.12, 2.41, 9.11], "Hf32": [7.44, 0.82, 7.65], "Hf33": [1.56, 6.05, 10.22], "Hf34": [10.25, 0.5, 3.95], "Hf35": [8.27, 3.82, 0.59], "Hf36": [10.69, 8.16, 0.79], "Hf37": [6.69, 8.68, 10.14], "Hf38": [0.94, 0.61, 0.81], "Hf39": [10.09, 3.58, 8.93], "Hf40": [7.44, 9.19, 4.22], "Hf41": [1.86, 10.45, 6.56], "O42": [3.47, 10.21, 2.67], "O43": [1.66, 6.58, 8.1], "O44": [9.22, 10.41, 8.23], "O45": [0.13, 1.85, 9.86], "O46": [1.21, 11.11, 8.51], "O47": [4.93, 4.64, 1.82], "O48": [6.63, 3.05, 3.89], "O49": [6.11, 0.31, 3.58], "O50": [8.25, 7.4, 5.01], "O51": [1.39, 4.44, 6.02], "O52": [7.1, 5.65, 6.84], "O53": [1.16, 10.37, 4.58], "O54": [1.91, 2.19, 1.54], "O55": [6.97, 10.4, 6.09], "O56": [7.01, 7.81, 2.64], "O57": [2.44, 1.8, 5.98], "O58": [3.19, 5.27, 3.77], "O59": [5.22, 0.73, 0.87], "O60": [6.11, 3.84, 10.69], "O61": [9.22, 3.45, 2.39], "O62": [10.06, 10.07, 0.39], "O63": [6.19, 1.78, 9.06], "O64": [8.75, 7.68, 0.3], "O65": [9.27, 7.61, 7.56], "O66": [0.29, 8.8, 9.83], "O67": [1.02, 6.71, 1.07], "O68": [3.43, 6.35, 10.47], "O69": [-0.01, 1.0, 6.14], "O70": [8.74, 4.92, 4.53], "O71": [2.76, 9.15, 8.17], "O72": [6.19, 1.91, 6.39], "O73": [0.29, 9.06, 6.97], "O74": [4.41, 7.23, 2.35], "O75": [7.53, 10.19, 0.2], "O76": [0.53, 2.8, 7.7], "O77": [6.3, 9.81, 8.47], "O78": [2.5, 0.6, 10.35], "O79": [4.18, 0.24, 6.24], "O80": [8.42, 4.79, 9.39], "O81": [3.49, 6.19, 6.14], "O82": [5.21, 9.02, 0.2], "O83": [3.61, 3.36, 10.44], "O84": [7.11, 7.07, 8.9], "O85": [5.04, 4.98, 8.83], "O86": [10.49, 1.15, 1.88], "O87": [10.36, 3.62, 0.23], "O88": [-0.1, 6.77, 5.61], "O89": [3.15, 8.67, 5.77], "O90": [0.32, 2.59, 4.22], "O91": [8.98, 2.14, 7.96], "O92": [8.61, 1.71, 4.59], "O93": [10.08, 5.15, 7.61], "O94": [7.62, 5.42, 1.79], "O95": [0.99, 9.52, 2.05], "O96": [8.11, 1.76, 0.65], "O97": [5.64, 8.34, 5.02], "O98": [4.2, 2.47, 2.83], "O99": [4.32, 3.54, 5.32], "O100": [2.15, 4.62, 1.44], "O101": [9.31, 9.54, 5.07], "O102": [4.77, 7.62, 7.74], "O103": [9.88, 7.18, 2.62], "O104": [5.92, 6.62, 0.36], "O105": [5.86, 5.68, 4.08], "O106": [2.15, 7.62, 3.52], "O107": [1.23, 4.25, 9.55], "O108": [3.85, 2.57, 8.04], "O109": [8.52, 10.3, 2.91], "O110": [0.46, 5.19, 3.32], "O111": [2.63, 8.92, 11.02], "Ce112": [8.46, 6.09, 8.1]}}, "gap_in_hse06_ev": 5.54, "gap_in_r2scan_ev": 4.41, "levels": [{"charges": "+1/0", "above_valence_edge_in_hse06_ev": 3.13, "below_conduction_edge_in_hse06_ev": 2.41, "above_valence_edge_in_r2scan_ev": 2.64}, {"charges": "0/−1", "above_valence_edge_in_hse06_ev": 4.89, "below_conduction_edge_in_hse06_ev": 0.64, "above_valence_edge_in_r2scan_ev": 3.94, "notes_on_hse06": ["Here a carrier lies mainly on the film's atoms beyond the defect's first neighbours at charge −1, in a trap that the film has anyway or that the defect made."]}], "vertical_levels": [{"from_charge": "+1", "to_charge": "0", "above_valence_edge_in_hse06_ev": 4.67, "below_conduction_edge_in_hse06_ev": 0.87}, {"from_charge": "0", "to_charge": "+1", "above_valence_edge_in_hse06_ev": 1.48, "below_conduction_edge_in_hse06_ev": 4.05}], "states_in_hse06": [{"charge": "+1", "unpaired_electrons": 0, "lowest_of_the_charges_tried_at_fermi_levels": "below 3.13 eV", "formation_energy_in_r2scan_ev": -2.01, "correction_included_in_hse06_ev": 0.4, "bonds_of_the_added_Ce": "O at 1.95, O at 2.12, O at 2.13, O at 2.24, O at 2.27, O at 3.06 Å", "unpaired_electrons_tried_in_either_method": [0], "starts": {"HSE06": 1, "r²SCAN": 7}, "largest_force_ev_per_angstrom": 0.04, "relaxed_positions_of_atoms_that_moved_over_0.15_angstrom": {"Al3": [2.91, 7.73, 7.38], "Al7": [7.2, 5.98, 4.94], "Al18": [10.31, 9.11, 8.15], "Al23": [5.12, 6.02, 7.43], "O50": [8.22, 7.39, 5.19], "O52": [6.55, 5.59, 6.51], "O65": [9.34, 7.79, 7.58], "O71": [2.78, 9.3, 8.18], "O80": [8.37, 4.5, 9.41], "O81": [3.75, 6.04, 6.22], "O84": [6.93, 7.17, 8.83], "O93": [10.31, 5.11, 7.76], "O105": [5.77, 5.63, 3.94], "Ce112": [8.23, 6.02, 7.92]}}, {"charge": "0", "unpaired_electrons": 1, "carriers": "on or beside the defect", "lowest_of_the_charges_tried_at_fermi_levels": "above 3.13 eV and below 4.89 eV", "formation_energy_in_r2scan_ev": 0.63, "bonds_of_the_added_Ce": "O at 2.19, O at 2.21, O at 2.23, O at 2.30, O at 2.34, O at 3.07 Å", "atoms_with_most_spin": [{"atom": "Ce112", "spin": 0.99}], "unpaired_electrons_tried_in_either_method": [1], "starts": {"HSE06": 1, "r²SCAN": 10}, "largest_force_ev_per_angstrom": 0.037, "relaxed_positions_of_atoms_that_moved_over_0.15_angstrom": {"Al3": [2.98, 7.71, 7.25], "Al7": [7.15, 6.01, 4.96], "Al18": [10.29, 9.12, 8.14], "Al23": [5.51, 6.26, 7.84], "Al25": [0.74, 5.78, 7.01], "Hf39": [10.23, 3.49, 9.09], "O43": [1.82, 6.66, 8.11], "O52": [6.48, 5.65, 6.51], "O65": [9.25, 7.89, 7.56], "O80": [8.41, 4.39, 9.43], "O84": [6.83, 7.04, 8.81], "O88": [-0.21, 6.68, 5.77], "O93": [10.62, 5.24, 8.11], "O102": [4.68, 7.77, 7.75], "O105": [5.76, 5.67, 3.93], "O107": [1.41, 4.1, 9.72], "Ce112": [8.4, 5.89, 7.77]}}, {"charge": "−1", "unpaired_electrons": 2, "carriers": "some trapped elsewhere in the film", "lowest_of_the_charges_tried_at_fermi_levels": "above 4.89 eV", "formation_energy_in_r2scan_ev": 4.57, "correction_included_in_hse06_ev": -0.11, "bonds_of_the_added_Ce": "O at 2.16, O at 2.17, O at 2.24, O at 2.33, O at 2.68, O at 2.77 Å", "atoms_with_most_spin": [{"atom": "Ce112", "spin": 1.16}, {"atom": "Hf33", "spin": 0.29, "from_the_added_atom_angstrom": 3.9, "bonds": "O at 1.95, O at 1.96, O at 2.05, O at 2.26, O at 2.31 Å"}, {"atom": "Hf36", "spin": 0.13, "from_the_added_atom_angstrom": 3.8, "bonds": "O at 2.02, O at 2.05, O at 2.07, O at 2.10, O at 2.14, O at 2.25 Å"}], "unpaired_electrons_tried_in_either_method": [2], "starts": {"HSE06": 3, "r²SCAN": 11}, "failed_starts_in_either_method": {"It passed its time limit.": 1}, "largest_force_ev_per_angstrom": 0.031, "relaxed_positions_of_atoms_that_moved_over_0.15_angstrom": {"Al18": [10.34, 9.11, 8.03], "Al23": [5.7, 6.27, 7.9], "Hf33": [1.44, 5.96, 10.27], "Hf35": [8.23, 3.7, 0.69], "Hf36": [10.74, 8.05, 0.68], "Hf37": [6.59, 8.76, 10.22], "O52": [6.86, 5.71, 6.76], "O64": [8.7, 7.58, 0.19], "O65": [9.29, 7.89, 7.41], "O66": [0.31, 8.97, 9.77], "O67": [1.23, 6.78, 1.18], "O73": [0.43, 9.06, 6.85], "O80": [8.29, 4.23, 9.44], "O84": [6.73, 7.27, 8.9], "O93": [10.25, 5.0, 7.67], "O96": [8.04, 1.71, 0.81], "O102": [4.65, 7.64, 7.65], "Ce112": [8.68, 6.33, 8.76]}}]}